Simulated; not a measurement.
{"defect": "one of the stack's own Si–Si bonds", "place": "1.2 Å into the Si from interface 1, Si(001) under nitrided SiO₂", "stack": "nitrided SiO₂ on Si(001)", "series": ["the bonds between two cations or two anions in one stack, in a stack of nitrided SiO₂ on Si(001)"], "model": "The clean cell has 262 atoms and is 12.2 × 12.2 Å in the plane. It repeats 18 Å of Si and 12 Å of amorphous SiO₂, with no vacuum. In the plane the Si has r²SCAN's lattice constant (a = 5.444 Å). The film is one small, fully bonded network of about 2.3 g/cm³, which stands in for the glass. It has six N atoms near interface 1 and three near interface 2, but its band edges and permittivity are taken as the pure oxide's. The channel's atoms with one, two and three bonds to O or N number 4, 4 and 2 at interface 1, and 4, 6 and 1 at interface 2. The cell is one of 48 networks that were annealed by switching bonds under a model of springs, with five H atoms on chosen sorts of site. The learned potential PET-MAD relaxed the lowest, and r²SCAN chose among eight for a low energy, a clean gap, a small field in the channel and a usual density. The cell was aged until 47 anneals and pushes with PET-MAD proposed nothing that r²SCAN put 0.01 eV lower. r²SCAN then relaxed its atoms and its period. A real interface has many local structures, and this is only one.", "method": "Plane-wave PAW DFT in our DFT code, with waves that fade out about a cutoff of 510 eV and end at 561, the one k-point (¼, ¼, ¼) and 0.01 eV of Gaussian smearing. The meta-GGA r²SCAN and the screened hybrid HSE06 each relaxed all the atoms, at a fixed lattice. The learned potential PET-MAD, which knows no charge, relaxed 44 starts near this site and proposed 12 forms. Rough neutral single points, and then the relaxed states' orbitals, suggested which charges could be stable with the Fermi level between about -1.6 and 2.7 eV on HSE06's scale below. No charge past ±4 was tried, nor past ±2 in a cell that differs from the clean one only by an O atom or an added H. r²SCAN relaxed the likeliest forms, and some that were built by rule, with the charge +2, +1 or 0. In each charge that it held, it also relaxed any new form among the lowest two that another learned potential found from those forms and 32 or more distortions. That search had two rounds, whose starts and forms are counted together, repeats included. The second had more and other distortions, and handed up to twice as many forms to r²SCAN. HSE06 relaxed the lowest of them and further starts, with the charge 0. Each charge's lowest state was then solved again, in every functional, with a free spin and a search for lower electronic states. A charge counts only if it stays at the defect. Its periodic images are removed by this study's own solution of Komsa and Pasquarello's model, with a Gaussian charge and a fitted dipole between layers of calculated permittivity, lined up at the far atoms. As a check, HSE06 relaxed each state again in a cell of twice the area, without that search. A layer's band edges are calculated apart, in the same functional on a k-mesh, and lined up by the potential at its inner atoms. They are the bulk material's, and lack a thin layer's confinement, though a monolayer's are those of the lone sheet. A crystal's have r²SCAN's shift from spin–orbit coupling, which nothing else has, and a glass's lie in the tails of its bands. No energy has vibrations or temperature.", "known_errors": "Against 10 measured levels of dangling bonds at Si and SiC under SiO₂, HSE06 was 0.58 eV off on average (28% of the gap). That failed our check, as it did no better between like cases than predicting no change. On Si its +1/0 levels were on average 0.31 eV too low (28%), and its 0/−1 levels 0.13 eV too high (12%). On SiC those of a C adatom over a second-layer C, which may not be the measured centre, were 2.01 eV too high (62%). Against 46 measured levels of main-group defects in bulk crystals, placed in the middle of such stacks' channels, HSE06 gave a value for 43, and was 0.13 eV off on average (7% of the gap). That missed our marks, but beat predicting no change between like cases. Against 24 measured levels of transition metals placed likewise, HSE06 was 0.18 eV off on average (13% of the gap). That passed our check. Against 9 measured levels in insulators, which are less surely assigned, HSE06 gave a value for 7, and was 0.54 eV off on average (8% of the insulator's calculated gap), mostly too low. That missed our marks, but beat predicting no change between like cases. Against 36 measured valence offsets at insulators, HSE06 was 0.73 eV off on average (36% of their size), mostly too low. That missed our marks, but beat predicting no change between like cases. HSE06's isotropic hyperfine couplings were a median of 22% from 9 measured ones. That missed our marks, but beat predicting no change between like cases. A 4×4 k-mesh moved r²SCAN's formation energies of seven defects by up to 0.03 eV (about 1%) in a stack on Si that is 12 Å wide, and a Si vacancy's by 0.18 eV (about 5%) in one of 11 Å. The search for forms had one round unless the method says two, and it can miss a lower one, above all in a glass. After one round, a harder search put some charge over 0.1 eV lower in r²SCAN in 18 of 70 random defects, by 0.55 eV on average (19% of those formation energies) and up to 1.3. After two, a third round did so in 8 of 50 others, by 0.47 eV on average (23% of those formation energies) and up to 1.0. A state with fewer than two unpaired electrons had our DFT code's light search for lower electronic states, and its standard one lowered none of 180 such states. In 139 defects, VASP's r²SCAN levels on the same structures differed by 0.02 eV on average (0.8% of the first layer's HSE06 gap).", "notes": ["The clean stack has this site as it stands, so the formation energies are only those of charging or reshaping it.", "Other charges were tried only in r²SCAN, which gave none that HSE06 took up. This cell can't show a shallow level."], "conventions": "Edges, levels and orbitals count from each functional's own valence edge of Si, where that layer comes nearest to the defect. A formation energy has the Fermi level there. Atoms keep their numbers in the clean stack. The near atoms' places count from the defect's centre, with z across the layers. Each is at its periodic image nearest that, so a bond may cross the cell's edge. An IAO charge is an atom's charge in our DFT code's intrinsic atomic orbitals.", "the_site_in_the_clean_stack_in_HSE06": {"atoms": [{"atom": "Si128", "bonds_angstrom": ["N 1.764", "Si 2.351", "Si 2.376", "Si 2.515"], "bond_angles_degrees": [102.6, 103.7, 104.7, 107.9, 115.4, 120.9], "iao_charge": 0.41}, {"atom": "Si129", "bonds_angstrom": ["O 1.677", "Si 2.355", "Si 2.355", "Si 2.515"], "bond_angles_degrees": [103.4, 105.1, 108.6, 108.7, 109.8, 120.7], "iao_charge": 0.53}]}, "band_edges_eV": {"HSE06": {"Si": {"valence": 0.0, "conduction": 1.13}, "amorphous SiO₂": {"valence": -3.81, "conduction": 3.66}}, "HISS": {"Si": {"valence": 0.0, "conduction": 1.41}, "amorphous SiO₂": {"valence": -4.31, "conduction": 4.23}}, "TASK": {"Si": {"valence": 0.0, "conduction": 1.0}, "amorphous SiO₂": {"valence": -3.62, "conduction": 4.88}}, "r²SCAN": {"Si": {"valence": 0.0, "conduction": 0.76}, "amorphous SiO₂": {"valence": -3.22, "conduction": 3.14}}, "G₀W₀ from HSE06, in the bulk crystal, on HSE06's scale, with no like correction to the defect's levels": {"known_error": "G₀W₀'s edges aren't shown to be better than the hybrids'. It has no vertex terms or vibrations, its gap of Si is 1.41 eV, or 26% over the 1.12 measured at room temperature, and a start from r²SCAN made seven crystals' gaps 6 to 15% narrower.", "Si": {"valence": -0.55, "conduction": 0.86}}}, "lowest held charges as the Fermi level rises through the gap of Si": {"HSE06": ["0"], "HISS": ["0"], "TASK": ["0"], "r²SCAN": ["0"]}, "charge_states": [{"charge": "0", "formation_energy_eV": {"HSE06": 0.0, "HISS": 0.0, "r²SCAN": 0.0}, "in_HSE06": {"net_spin_moment_mu_B": 0, "atoms": [{"atom": "Si128", "bonds_angstrom": {"N142": 1.764, "Si117": 2.351, "Si112": 2.376, "Si129": 2.515}, "bond_angles_degrees": [102.6, 103.7, 104.7, 107.9, 115.4, 120.9], "iao_charge": 0.41, "iao_charge_in_the_clean_stack": 0.41}, {"atom": "Si129", "bonds_angstrom": {"O240": 1.678, "Si118": 2.355, "Si119": 2.355, "Si128": 2.515}, "bond_angles_degrees": [103.4, 105.1, 108.6, 108.7, 109.7, 120.7], "iao_charge": 0.53, "iao_charge_in_the_clean_stack": 0.53}], "distances_across_the_defect_angstrom": {"Si128–Si129": 2.51}, "largest_move_of_a_host_atom_angstrom": {"within 5 Å": 0.0, "beyond": 0.0}, "included_correction_for_periodic_images_eV": 0.0, "near_atoms_angstrom": {"Si129": [-0.38, 1.2, -0.01], "Si128": [0.38, -1.2, 0.01], "O240": [-0.71, 2.0, 1.42], "N142": [0.23, -2.03, 1.56], "Si117": [-1.21, -2.25, -1.38], "Si118": [-2.33, 1.15, -1.32], "Si112": [2.45, -1.15, -1.15], "Si119": [1.3, 2.36, -1.19], "O228": [-1.54, -0.11, 2.61], "Si157": [-1.26, -1.71, 2.41], "Si110": [1.9, 0.61, -2.64], "Si108": [-1.78, -0.54, -2.83], "Si174": [-1.36, 1.49, 2.83], "Si127": [-3.12, -2.16, 0.01], "Si124": [-3.98, 0.07, -0.06], "N138": [-2.55, -2.57, 1.67], "Si160": [1.46, -2.8, 2.53], "H132": [1.05, -3.92, 0.26], "O195": [2.85, -2.91, 1.71]}}, "change of HSE06's formation energy in a cell of twice the area, eV": 0.0}], "charges_tried_and_not_held": {"r²SCAN": {"+2": "a hole lay in the stack's own filled states, wholly or in part", "+1": "a hole lay in the stack's own filled states, wholly or in part"}}, "run_times": ["r²SCAN relaxation in our DFT code, 6 runs (262 atoms): 54 to 420 s each on 16 vCPUs (AMD EPYC, Intel Xeon).", "search of the defect's forms with the learned potential PET-MAD, 2 runs (262 atoms): 336 to 483 s each on 16 vCPUs (AMD EPYC).", "r²SCAN single point with a search for lower states in our DFT code, 2 runs (262 atoms): 113 to 115 s each on 16 vCPUs (AMD EPYC).", "r²SCAN rough single points on the proposed forms in our DFT code, 2 runs (262 atoms): 38 to 232 s each on 16 vCPUs (AMD EPYC, Intel Xeon).", "relaxations with a learned potential, and not DFT, 2 runs (262 atoms): 5 to 13 s each on one shared H100.", "HSE06 relaxation in our DFT code, 4 runs (262 to 524 atoms): 13 to 30 s each on one H200.", "HSE06 single point with a search for lower states in our DFT code, 2 runs (262 atoms): 33 to 37 s each on one H200.", "HISS single point with a search for lower states in our DFT code, 2 runs (262 atoms): 49 to 62 s each on one H200.", "TASK single point with a search for lower states in our DFT code, 2 runs (262 atoms): 124 to 135 s each on 16 vCPUs (AMD EPYC)."]}